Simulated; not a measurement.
{"formula": "NaZrS2", "space_group": "R-3m", "property": "orbital make-up of the electronic states", "method": {"name": "r²SCAN, with Löwdin's projections of the states", "program": "our DFT code", "known_error": "In our tests on 61 crystals, our DFT code and VASP agreed within 0.05 eV on a centre and 1 point on a share nine times in ten, but another choice of orbitals often changes a share by 10 to 60% of itself, and typically moves a centre by 0.1 eV, or by 0.3 for an early metal's d and 0.7 for a metal's p."}, "notes": ["Our DFT code projects the states on free atoms' orbitals, made orthogonal by Löwdin's method, and our own script averages over energy, so counts and shares are approximate.", "A shell's centre is the mean energy of the middle 80% of its filled states, over all its element's atoms, and its marks are the means around their 10% and 90% points. Its count includes its share of the bonds, so a formally empty shell has one too.", "Energies are from the Fermi level, and states are counted down to −17 eV. A shell may have gaps between its marks, so its centre is a mean and needn't be a level. Weight in a distant band can pull a mark far out, and the centre too.", "Densities of states are of both spins, and are converged to about 5%, except beside narrow peaks and in dips. Those at the Fermi level are averaged over about 0.1 eV, so beside a steep edge they take in its tail.", "The rest of the states lies in shells that aren't named, such as most elements' outer s, or in no orbital, as between the atoms. Most metals' empty p shells aren't projected on, so their neighbours' counts and shares take in part of that weight."], "caution": "The crystal's structure or ground state is in some doubt; see the notes after the results.", "structure": {"cell": {"a": 3.676, "c": 20.308}, "sites": [["Na", "3a", 0, 0, 0], ["Zr", "3b", 0, 0, 0.5], ["S", "6c", 0, 0, 0.2421]], "relaxed_in": "r²SCAN", "starting_structure": "a calculated one from the Materials Cloud three-dimensional crystals database, as copied in the data set Massive Atomic Diversity"}, "values": {"filled_shells": {"Zr 4d": {"electrons_per_atom": 2.9, "centre_eV": null, "lower_mark_eV": null, "upper_mark_eV": -0.3}, "S 3p": {"electrons_per_atom": 4.8, "centre_eV": -4.53, "lower_mark_eV": -5.9, "upper_mark_eV": -3.2}}, "states_at_the_fermi_level_per_eV_per_atom": 0.37, "mean_states_per_eV_per_atom_in_ranges_from_the_fermi_level": {"−1.5 to 0 eV": 0.17, "−0.3 to 0 eV": 0.35, "0 to 0.3 eV": 0.52, "0 to 1.5 eV": 0.47}, "shares_at_the_fermi_level_percent": {"Zr 4d": 78, "S 3p": 14, "the rest": 8}, "states_at_the_fermi_level_per_eV_per_atom_of_its_element": {"Zr 4d": 1.16, "S 3p": 0.11}}, "ground_state": {"method": "r²SCAN", "program": "our DFT code", "energy_above_hull_meV_per_atom": 9, "magnetic_order": "none"}, "notes_on_the_results": {"notes": ["Part of Zr 4d lies far down, among the s bands, which pull its lower mark down to −10.2 eV, and can pull its centre too, which comes out at −3.95 eV, so neither is given as a value.", "Within 1.5 eV of the Fermi level the density of states, per eV and atom and averaged over about 0.1 eV, is highest (0.59) at +0.25 eV. Unaveraged, it is under 0.002, as in a gap or a very light band, from about −2.38 to −1.03 eV.", "The remaining notes are on the crystal's structure and ground state.", "Learned potentials relaxed some other structures of this formula and put them higher, and DFT didn't calculate them, so one may still be lower."]}, "run_times": {"this_property": ["Our DFT code, r²SCAN single point with density of states (4 atoms, 11×11×11 k-mesh, 21×21×21 k-mesh for the density of states): 13 s on 16 vCPUs (AMD EPYC)."]}}